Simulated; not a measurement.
{"formula": "Co4(C2O4)(PO4)2·2H2O", "space_group": "P2_1/c", "property": "refractive index and optical absorption", "method": {"name": "r²SCAN+U+rVV10 by independent particles, moved to HSE06's gap, without excitons, local fields, phonons or spin–orbit coupling", "program": "dft", "known_error": "We have no test on magnets, and in our tests on 54 other crystals with direct gaps over 1.2 eV, it missed the refractive index measured below the gap by 3% on average."}, "notes": ["In a magnet one shift for all transitions is crude, and those within an ion's own shell, which colour many such crystals, are missing.", "The onsets share the error of HSE06's gap. In our tests on 44 magnetic insulators of 3d metals, HSE06 missed the measured gap, mostly an edge of absorption, by 0.7 eV on average, and was usually too wide.", "Coordinates of k are in the reciprocal axes of the conventional cell.", "The remaining notes are on the crystal's structure and ground state.", "In our tests on oxides, the gap in r²SCAN with a U missed measured ones by 0.5 eV on average, and was about as often too wide as too narrow.", "r²SCAN+U+rVV10 can choose the wrong magnetic order, or give one to a crystal that really has none."], "structure": {"cell": {"a": 7.82, "b": 4.757, "c": 15.297, "beta": 115.85}, "sites": [["Co", "4e", 0.0678, 0.0322, 0.3604], ["Co", "4e", 0.3876, 0.5302, 0.3027], ["H", "4e", 0.1342, 0.7643, 0.0161], ["H", "4e", 0.2903, 0.5273, 0.035], ["C", "4e", 0.4322, 0.1239, 0.9926], ["P", "4e", 0.188, 0.5273, 0.6867], ["O", "4e", 0.0357, 0.6383, 0.5906], ["O", "4e", 0.1445, 0.6731, 0.7671], ["O", "4e", 0.1847, 0.2053, 0.6919], ["O", "4e", 0.211, 0.6684, 0.9879], ["O", "4e", 0.3316, 0.1996, 0.9058], ["O", "4e", 0.3879, 0.6404, 0.7092], ["O", "4e", 0.433, 0.2329, 0.0672]], "relaxed_in": "r²SCAN+U+rVV10 (U = 2.3 eV on Co)", "starting_structure": "a calculated one from the Materials Project"}, "values": {"refractive_index_at_long_wavelengths": 1.72, "electronic_permittivity": 2.94, "refractive_index_at_589_nm": 1.74, "refractive_index_at_589_nm_by_polarisation": {"at 6° from a": 1.7, "along b": 1.72, "nearly perpendicular to the ab plane": 1.79}, "birefringence_at_long_wavelengths": 0.086, "birefringence_at_589_nm": 0.093, "abbe_number": 46, "onset_of_direct_absorption_at_1_per_μm_eV": 4.38, "onset_above_band_gap_eV": 0.12, "onset_of_direct_absorption_at_10_per_μm_eV": 5.66, "direct_absorption_at_589_nm_per_μm": 0, "efficiency_of_an_ideal_solar_cell_0.5_μm_thick_by_direct_absorption_percent": 0.0}, "ground_state": {"method": "r²SCAN+U+rVV10", "program": "dft", "energy_above_hull_meV_per_atom": 36, "magnetic_order": "antiferromagnetic"}, "notes_on_the_results": {"notes": ["Every transition is moved up by 1.07 eV, which makes the least direct gap 4.26 eV, as in HSE06. That is also its band gap.", "The transition across r²SCAN+U+rVV10's least direct gap, at the zone-boundary point k = (0.5, 0.5, 0), is weak: its Kane energy 2|p|²/m is 0.03 eV, as a mean over polarisations. That is summed over the 2 transitions within about 0.03 eV of the lowest. No transition at that point up to 3.0 eV higher has a mean Kane energy of 1 eV.", "Some polarisation reaches 1 per μm at 4.28 eV, and at 4.51 eV all of them do, a spread of 0.22 eV. The first polarisation lies at 40° from c and the last along b, 90° apart.", "Up to 11 eV, the mean ε₂, smoothed by 0.1 eV, has a peak of 1.4 at 7.3 eV."]}, "run_times": {"this_property": ["HSE06 single point with band energies (52 atoms, 12 k-points, bands at 7 k-points, spin-polarised): 2.7 min on 16 vCPUs (AMD EPYC).", "r²SCAN+U+rVV10 single point with independent-particle optics (52 atoms, 80 k-points, 339 bands, k·p interpolation between the k-points, spin-polarised): 3.5 min on 16 vCPUs (AMD EPYC).", "r²SCAN+U+rVV10 single point with independent-particle optics (52 atoms, 80 k-points, 1 k-point for the optics, 113 empty bands, spin-polarised): 9.8 min on 16 vCPUs (AMD EPYC).", "Together these used 4.2 vCPU-hours."]}}